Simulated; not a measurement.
{"formula": "ZrO2", "space_group": "P4_2/nmc", "property": "permittivity and refractive index", "units": {}, "notes": ["The starting structure is a calculated one from the Materials Project, with 6 atoms in the primitive cell.", "A method without structure_from relaxed the crystal itself. Its time sums all of its runs on this crystal, with any search of magnetic orders. A method with structure_from starts from that ground state, whose runs its time leaves out, and so does one with relaxed_again_from, which then relaxes the crystal by its own method. Runs on elements and free atoms, which many crystals share, are mostly left out too. Machines differ, so like runs' times can differ severalfold. K-points are counted before symmetry."], "calculated": {"the local density approximation": [{"method": "LDA", "program": "our DFT code", "structure_from": "LDA", "calculation": "the dielectric response", "qualified_as": {"refractive index": "of the electrons alone, at long wavelengths", "birefringence": "of the electrons alone, at long wavelengths; in size"}, "values": {"static permittivity": 40.4, "electronic permittivity": 5.6, "refractive index": 2.37, "birefringence": 0.11}, "details": {"static permittivity": "a mean over directions, with 50.6 along a and 20.1 along c of the calculated P4_2/nmc cell", "electronic permittivity": "a mean over directions, with 5.77 along a and 5.25 along c of the calculated P4_2/nmc cell", "refractive index": "a mean over directions, with 2.4 along a and 2.29 along c of the calculated P4_2/nmc cell"}, "vCPU_hours": 0.068, "longest_run": "Our DFT code, LDA DFPT Γ-point phonons, permittivity and Born charges with their ground state (6 atoms, 150 k-points, 600-point k-mesh for the field's response in a reduced basis): 61 s on 4 vCPUs (Intel Xeon)"}], "GGAs": [{"method": "BLYP", "program": "our DFT code", "structure_from": "BLYP", "calculation": "the dielectric response", "qualified_as": {"refractive index": "of the electrons alone, at long wavelengths", "birefringence": "of the electrons alone, at long wavelengths; in size"}, "caution": "Some of these results are doubtful; see the notes after them.", "values": {"electronic permittivity": 5.35, "refractive index": 2.31, "birefringence": 0.179}, "details": {"electronic permittivity": "a mean over directions, with 5.63 along a and 4.81 along c of the calculated P4_2/nmc cell", "refractive index": "a mean over directions, with 2.37 along a and 2.19 along c of the calculated P4_2/nmc cell"}, "vCPU_hours": 0.038, "longest_run": "Our DFT code, BLYP DFPT Γ-point phonons, permittivity and Born charges with their ground state (6 atoms, 150 k-points, 600-point k-mesh for the field's response in a reduced basis): 34 s on 4 vCPUs (AMD EPYC)", "notes_on_the_results": {"notes": ["The static permittivity is too unsure to count as a result. It rests on a polar vibration so soft, at 43 cm⁻¹, that a small error in the forces would change it by more than a fifth."]}}, {"method": "PBE", "program": "our DFT code", "structure_from": "PBE", "calculation": "the dielectric response", "qualified_as": {"refractive index": "of the electrons alone, at long wavelengths", "birefringence": "of the electrons alone, at long wavelengths; in size"}, "values": {"static permittivity": 91.8, "electronic permittivity": 5.48, "refractive index": 2.34, "birefringence": 0.159}, "details": {"static permittivity": "a mean over directions, with 129 along a and 18.5 along c of the calculated P4_2/nmc cell", "electronic permittivity": "a mean over directions, with 5.73 along a and 4.99 along c of the calculated P4_2/nmc cell", "refractive index": "a mean over directions, with 2.39 along a and 2.23 along c of the calculated P4_2/nmc cell"}, "vCPU_hours": 0.034, "longest_run": "Our DFT code, PBE DFPT Γ-point phonons, permittivity and Born charges with their ground state (6 atoms, 150 k-points, 600-point k-mesh for the field's response in a reduced basis): 31 s on 4 vCPUs (AMD EPYC)"}, {"method": "PBEsol", "program": "our DFT code", "structure_from": "PBEsol", "calculation": "the dielectric response", "qualified_as": {"refractive index": "of the electrons alone, at long wavelengths", "birefringence": "of the electrons alone, at long wavelengths; in size"}, "values": {"static permittivity": 51.7, "electronic permittivity": 5.59, "refractive index": 2.36, "birefringence": 0.131}, "details": {"static permittivity": "a mean over directions, with 67.8 along a and 19.5 along c of the calculated P4_2/nmc cell", "electronic permittivity": "a mean over directions, with 5.79 along a and 5.18 along c of the calculated P4_2/nmc cell", "refractive index": "a mean over directions, with 2.41 along a and 2.28 along c of the calculated P4_2/nmc cell"}, "vCPU_hours": 0.032, "longest_run": "Our DFT code, PBEsol DFPT Γ-point phonons, permittivity and Born charges with their ground state (6 atoms, 150 k-points, 600-point k-mesh for the field's response in a reduced basis): 29 s on 4 vCPUs (AMD EPYC)"}, {"method": "PBEsol", "program": "our DFT code", "structure_from": "r²SCAN", "calculation": "the electrons' response", "qualified_as": {"electronic permittivity": "on the structure from r²SCAN", "refractive index": "on the structure from r²SCAN, of the electrons alone, at long wavelengths", "birefringence": "on the structure from r²SCAN, of the electrons alone, at long wavelengths; in size"}, "values": {"electronic permittivity": 5.56, "refractive index": 2.36, "birefringence": 0.146}, "details": {"electronic permittivity": "a mean over directions, with 5.79 along a and 5.11 along c of the calculated P4_2/nmc cell", "refractive index": "a mean over directions, with 2.41 along a and 2.26 along c of the calculated P4_2/nmc cell"}, "vCPU_hours": 0.019, "longest_run": "Our DFT code, PBEsol DFPT permittivity and Born charges with their ground state (6 atoms, 150 k-points, 600-point k-mesh for the field's response in a reduced basis): 16 s on 4 vCPUs (AMD EPYC)"}, {"method": "revPBE", "program": "our DFT code", "structure_from": "revPBE", "calculation": "the dielectric response", "qualified_as": {"refractive index": "of the electrons alone, at long wavelengths", "birefringence": "of the electrons alone, at long wavelengths; in size"}, "caution": "Some of these results are doubtful; see the notes after them.", "values": {"electronic permittivity": 5.44, "refractive index": 2.33, "birefringence": 0.176}, "details": {"electronic permittivity": "a mean over directions, with 5.71 along a and 4.9 along c of the calculated P4_2/nmc cell", "refractive index": "a mean over directions, with 2.39 along a and 2.21 along c of the calculated P4_2/nmc cell"}, "vCPU_hours": 0.038, "longest_run": "Our DFT code, revPBE DFPT Γ-point phonons, permittivity and Born charges with their ground state (6 atoms, 150 k-points, 600-point k-mesh for the field's response in a reduced basis): 34 s on 4 vCPUs (AMD EPYC)", "notes_on_the_results": {"notes": ["The static permittivity is too unsure to count as a result. It rests on a polar vibration so soft, at 51 cm⁻¹, that a small error in the forces would change it by more than a fifth."]}}, {"method": "RPBE", "program": "our DFT code", "structure_from": "RPBE", "calculation": "the dielectric response", "qualified_as": {"refractive index": "of the electrons alone, at long wavelengths", "birefringence": "of the electrons alone, at long wavelengths; in size"}, "caution": "Some of these results are doubtful; see the notes after them.", "values": {"electronic permittivity": 5.42, "refractive index": 2.33, "birefringence": 0.182}, "details": {"electronic permittivity": "a mean over directions, with 5.7 along a and 4.86 along c of the calculated P4_2/nmc cell", "refractive index": "a mean over directions, with 2.39 along a and 2.2 along c of the calculated P4_2/nmc cell"}, "vCPU_hours": 0.038, "longest_run": "Our DFT code, RPBE DFPT Γ-point phonons, permittivity and Born charges with their ground state (6 atoms, 150 k-points, 600-point k-mesh for the field's response in a reduced basis): 34 s on 4 vCPUs (AMD EPYC)", "notes_on_the_results": {"notes": ["The static permittivity is too unsure to count as a result. It rests on a polar vibration so soft, at 43 cm⁻¹, that a small error in the forces would change it by more than a fifth."]}}], "GGAs with dispersion forces": [{"method": "PBE+D3", "program": "our DFT code", "structure_from": "PBE+D3", "calculation": "the dielectric response", "qualified_as": {"refractive index": "of the electrons alone, at long wavelengths", "birefringence": "of the electrons alone, at long wavelengths; in size"}, "values": {"static permittivity": 61.4, "electronic permittivity": 5.5, "refractive index": 2.35, "birefringence": 0.142}, "details": {"static permittivity": "a mean over directions, with 82.6 along a and 18.9 along c of the calculated P4_2/nmc cell", "electronic permittivity": "a mean over directions, with 5.72 along a and 5.07 along c of the calculated P4_2/nmc cell", "refractive index": "a mean over directions, with 2.39 along a and 2.25 along c of the calculated P4_2/nmc cell"}, "vCPU_hours": 0.033, "longest_run": "Our DFT code, PBE+D3 DFPT Γ-point phonons, permittivity and Born charges with their ground state (6 atoms, 150 k-points, 600-point k-mesh for the field's response in a reduced basis): 30 s on 4 vCPUs (AMD EPYC)"}, {"method": "revPBE+D3", "program": "our DFT code", "structure_from": "revPBE+D3", "calculation": "the dielectric response", "qualified_as": {"refractive index": "of the electrons alone, at long wavelengths", "birefringence": "of the electrons alone, at long wavelengths; in size"}, "values": {"static permittivity": 63.0, "electronic permittivity": 5.49, "refractive index": 2.34, "birefringence": 0.142}, "details": {"static permittivity": "a mean over directions, with 85.1 along a and 18.8 along c of the calculated P4_2/nmc cell", "electronic permittivity": "a mean over directions, with 5.7 along a and 5.05 along c of the calculated P4_2/nmc cell", "refractive index": "a mean over directions, with 2.39 along a and 2.25 along c of the calculated P4_2/nmc cell"}, "vCPU_hours": 0.038, "longest_run": "Our DFT code, revPBE+D3 DFPT Γ-point phonons, permittivity and Born charges with their ground state (6 atoms, 150 k-points, 600-point k-mesh for the field's response in a reduced basis): 34 s on 4 vCPUs (AMD EPYC)"}], "meta-GGAs": [{"method": "r²SCAN", "program": "our DFT code", "structure_from": "r²SCAN", "calculation": "the dielectric response", "qualified_as": {"refractive index": "of the electrons alone, at long wavelengths", "birefringence": "of the electrons alone, at long wavelengths; in size"}, "values": {"static permittivity": 55.9, "electronic permittivity": 5.07, "refractive index": 2.25, "birefringence": 0.132}, "details": {"static permittivity": "a mean over directions, with 74.8 along a and 17.9 along c of the calculated P4_2/nmc cell", "electronic permittivity": "a mean over directions, with 5.27 along a and 4.68 along c of the calculated P4_2/nmc cell", "refractive index": "a mean over directions, with 2.3 along a and 2.16 along c of the calculated P4_2/nmc cell"}, "vCPU_hours": 0.19, "longest_run": "Our DFT code, r²SCAN DFPT Γ-point phonons, permittivity and Born charges with their ground state (6 atoms, 150 k-points, 600-point k-mesh for the field's response in a reduced basis, 1,960-point k-mesh for the sum of the electric susceptibility): 2.9 min on 4 vCPUs (AMD EPYC)"}, {"method": "r²SCAN", "program": "VASP 6.6.1", "structure_from": "r²SCAN", "calculation": "the dielectric response", "qualified_as": {"refractive index": "of the electrons alone, at long wavelengths", "birefringence": "of the electrons alone, at long wavelengths; in size"}, "notes": ["VASP calculated the response to a field from finite fields, and the vibrations at Γ from displacements in r²SCAN, for the crystal as our DFT code relaxed it."], "values": {"static permittivity": 56.7, "electronic permittivity": 5.06, "refractive index": 2.25, "birefringence": 0.13}, "details": {"static permittivity": "a mean over directions, with 76.1 along a and 17.9 along c of the calculated P4_2/nmc cell", "electronic permittivity": "a mean over directions, with 5.25 along a and 4.67 along c of the calculated P4_2/nmc cell", "refractive index": "a mean over directions, with 2.29 along a and 2.16 along c of the calculated P4_2/nmc cell"}}, {"method": "r²SCAN", "program": "our DFT code", "structure_from": "r²SCAN+rVV10", "calculation": "the dielectric response", "qualified_as": {"refractive index": "of the electrons alone, at long wavelengths", "birefringence": "of the electrons alone, at long wavelengths; in size"}, "values": {"electronic permittivity": 5.09, "refractive index": 2.26, "birefringence": 0.123}, "details": {"electronic permittivity": "a mean over directions, with 5.27 along a and 4.72 along c of the calculated P4_2/nmc cell", "refractive index": "a mean over directions, with 2.3 along a and 2.17 along c of the calculated P4_2/nmc cell"}, "vCPU_hours": 0.091, "longest_run": "Our DFT code, r²SCAN+rVV10 finite-difference Γ-point phonons with their ground state (6 atoms, 150 k-points): 45 s on 4 vCPUs (AMD EPYC)", "time_is_shared_with": ["r²SCAN+rVV10"]}, {"method": "r²SCAN", "program": "our DFT code", "structure_from": "r²SCAN+D4", "calculation": "the dielectric response", "qualified_as": {"refractive index": "of the electrons alone, at long wavelengths", "birefringence": "of the electrons alone, at long wavelengths; in size"}, "values": {"electronic permittivity": 5.08, "refractive index": 2.25, "birefringence": 0.128}, "details": {"electronic permittivity": "a mean over directions, with 5.27 along a and 4.7 along c of the calculated P4_2/nmc cell", "refractive index": "a mean over directions, with 2.3 along a and 2.17 along c of the calculated P4_2/nmc cell"}, "vCPU_hours": 0.061, "longest_run": "Our DFT code, r²SCAN DFPT permittivity and Born charges with their ground state (6 atoms, 150 k-points, 600-point k-mesh for the field's response in a reduced basis): 39 s on 4 vCPUs (AMD EPYC)", "time_is_shared_with": ["r²SCAN+D4"]}, {"method": "r²SCAN with independent particles and r²SCAN's gap", "program": "our DFT code", "structure_from": "r²SCAN", "calculation": "an absorption spectrum", "qualified_as": {"electronic permittivity": "a mean over directions"}, "values": {"electronic permittivity": 5.09}, "vCPU_hours": 0.043, "longest_run": "Our DFT code, r²SCAN single point with independent-particle optics (6 atoms, 256 k-points, 27 empty bands): 34 s on 4 vCPUs (AMD EPYC)", "time_is_shared_with": ["r²SCAN with independent particles and r²SCAN's gap, at 589 nm", "r²SCAN with independent particles and r²SCAN's gap, at long wavelengths"]}, {"method": "r²SCAN with independent particles and r²SCAN's gap, at 589 nm", "program": "our DFT code", "structure_from": "r²SCAN", "calculation": "an absorption spectrum", "qualified_as": {"refractive index": "a mean over directions", "birefringence": "in size"}, "values": {"refractive index": 2.32, "birefringence": 0.131}, "vCPU_hours": 0.043, "longest_run": "Our DFT code, r²SCAN single point with independent-particle optics (6 atoms, 256 k-points, 27 empty bands): 34 s on 4 vCPUs (AMD EPYC)", "time_is_shared_with": ["r²SCAN with independent particles and r²SCAN's gap", "r²SCAN with independent particles and r²SCAN's gap, at long wavelengths"]}, {"method": "r²SCAN with independent particles and r²SCAN's gap, at long wavelengths", "program": "our DFT code", "structure_from": "r²SCAN", "calculation": "an absorption spectrum", "qualified_as": {"refractive index": "a mean over directions", "birefringence": "in size"}, "values": {"refractive index": 2.26, "birefringence": 0.117}, "vCPU_hours": 0.043, "longest_run": "Our DFT code, r²SCAN single point with independent-particle optics (6 atoms, 256 k-points, 27 empty bands): 34 s on 4 vCPUs (AMD EPYC)", "time_is_shared_with": ["r²SCAN with independent particles and r²SCAN's gap", "r²SCAN with independent particles and r²SCAN's gap, at 589 nm"]}, {"method": "r²SCAN+D3", "program": "our DFT code", "structure_from": "r²SCAN+D3", "calculation": "the dielectric response", "qualified_as": {"refractive index": "of the electrons alone, at long wavelengths", "birefringence": "of the electrons alone, at long wavelengths; in size"}, "values": {"static permittivity": 49.1, "electronic permittivity": 5.09, "refractive index": 2.26, "birefringence": 0.124}, "details": {"static permittivity": "a mean over directions, with 64.5 along a and 18.1 along c of the calculated P4_2/nmc cell", "electronic permittivity": "a mean over directions, with 5.27 along a and 4.72 along c of the calculated P4_2/nmc cell", "refractive index": "a mean over directions, with 2.3 along a and 2.17 along c of the calculated P4_2/nmc cell"}, "vCPU_hours": 0.068, "longest_run": "Our DFT code, r²SCAN+D3 DFPT Γ-point phonons, permittivity and Born charges with their ground state (6 atoms, 150 k-points, 600-point k-mesh for the field's response in a reduced basis): 61 s on 4 vCPUs (AMD EPYC)"}, {"method": "r²SCAN+D4", "program": "our DFT code", "structure_from": "r²SCAN+D4", "calculation": "the dielectric response", "values": {"static permittivity": 53.2}, "details": {"static permittivity": "a mean over directions, with 70.8 along a and 18 along c of the calculated P4_2/nmc cell"}, "vCPU_hours": 0.061, "longest_run": "Our DFT code, r²SCAN DFPT permittivity and Born charges with their ground state (6 atoms, 150 k-points, 600-point k-mesh for the field's response in a reduced basis): 39 s on 4 vCPUs (AMD EPYC)", "time_is_shared_with": ["r²SCAN"]}, {"method": "r²SCAN+rVV10", "program": "our DFT code", "structure_from": "r²SCAN+rVV10", "calculation": "the dielectric response", "values": {"static permittivity": 48.2}, "details": {"static permittivity": "a mean over directions, with 63.3 along a and 18.1 along c of the calculated P4_2/nmc cell"}, "vCPU_hours": 0.091, "longest_run": "Our DFT code, r²SCAN+rVV10 finite-difference Γ-point phonons with their ground state (6 atoms, 150 k-points): 45 s on 4 vCPUs (AMD EPYC)", "time_is_shared_with": ["r²SCAN"]}], "hybrid functionals": [{"method": "B3LYP", "program": "our DFT code", "structure_from": "B3LYP", "calculation": "the dielectric response", "qualified_as": {"refractive index": "of the electrons alone, at long wavelengths", "birefringence": "of the electrons alone, at long wavelengths; in size"}, "values": {"static permittivity": 84.2, "electronic permittivity": 4.73, "refractive index": 2.18, "birefringence": 0.129}, "details": {"static permittivity": "a mean over directions, with 117 along a and 17.7 along c of the calculated P4_2/nmc cell", "electronic permittivity": "a mean over directions, with 4.92 along a and 4.36 along c of the calculated P4_2/nmc cell", "refractive index": "a mean over directions, with 2.22 along a and 2.09 along c of the calculated P4_2/nmc cell"}, "vCPU_hours": 1.3, "longest_run": "Our DFT code, B3LYP DFPT Γ-point phonons with their ground state (6 atoms, 245 k-points): 2.4 min on 16 vCPUs (AMD EPYC)"}, {"method": "HSE06", "program": "our DFT code", "structure_from": "HSE06", "calculation": "the dielectric response", "qualified_as": {"refractive index": "of the electrons alone, at long wavelengths", "birefringence": "of the electrons alone, at long wavelengths; in size"}, "values": {"static permittivity": 53.2, "electronic permittivity": 4.74, "refractive index": 2.18, "birefringence": 0.109}, "details": {"static permittivity": "a mean over directions, with 70.7 along a and 18.1 along c of the calculated P4_2/nmc cell", "electronic permittivity": "a mean over directions, with 4.89 along a and 4.43 along c of the calculated P4_2/nmc cell", "refractive index": "a mean over directions, with 2.21 along a and 2.1 along c of the calculated P4_2/nmc cell"}, "vCPU_hours": 2.1, "longest_run": "Our DFT code, HSE06 DFPT permittivity and Born charges with their ground state (6 atoms, 36 k-points, 144-point k-mesh for the field's response in a reduced basis, 48-point k-mesh for the exact exchange in that response): 4.3 min on 16 vCPUs (Intel Xeon)"}, {"method": "HSE06", "program": "our DFT code", "structure_from": "r²SCAN", "calculation": "the electrons' response", "qualified_as": {"electronic permittivity": "on the structure from r²SCAN", "refractive index": "on the structure from r²SCAN, of the electrons alone, at long wavelengths", "birefringence": "on the structure from r²SCAN, of the electrons alone, at long wavelengths; in size"}, "values": {"electronic permittivity": 4.74, "refractive index": 2.18, "birefringence": 0.11}, "details": {"electronic permittivity": "a mean over directions, with 4.9 along a and 4.42 along c of the calculated P4_2/nmc cell", "refractive index": "a mean over directions, with 2.21 along a and 2.1 along c of the calculated P4_2/nmc cell"}, "vCPU_hours": 1.2, "longest_run": "Our DFT code, HSE06 DFPT permittivity and Born charges with their ground state (6 atoms, 36 k-points, 144-point k-mesh for the field's response in a reduced basis, 48-point k-mesh for the exact exchange in that response): 4.5 min on 16 vCPUs (Intel Xeon)"}, {"method": "HSE06+D3", "program": "our DFT code", "structure_from": "HSE06+D3", "calculation": "the dielectric response", "qualified_as": {"refractive index": "of the electrons alone, at long wavelengths", "birefringence": "of the electrons alone, at long wavelengths; in size"}, "values": {"static permittivity": 37.6, "electronic permittivity": 4.77, "refractive index": 2.18, "birefringence": 0.0881}, "details": {"static permittivity": "a mean over directions, with 47 along a and 18.6 along c of the calculated P4_2/nmc cell", "electronic permittivity": "a mean over directions, with 4.9 along a and 4.51 along c of the calculated P4_2/nmc cell", "refractive index": "a mean over directions, with 2.21 along a and 2.12 along c of the calculated P4_2/nmc cell"}, "vCPU_hours": 1.3, "longest_run": "Our DFT code, HSE06 DFPT permittivity and Born charges with their ground state (6 atoms, 36 k-points, 144-point k-mesh for the field's response in a reduced basis, 48-point k-mesh for the exact exchange in that response): 2.5 min on 16 vCPUs (AMD EPYC)"}, {"method": "HSEsol", "program": "our DFT code", "structure_from": "HSEsol", "calculation": "the dielectric response", "qualified_as": {"refractive index": "of the electrons alone, at long wavelengths", "birefringence": "of the electrons alone, at long wavelengths; in size"}, "values": {"static permittivity": 38.4, "electronic permittivity": 4.8, "refractive index": 2.19, "birefringence": 0.0884}, "details": {"static permittivity": "a mean over directions, with 48.1 along a and 18.9 along c of the calculated P4_2/nmc cell", "electronic permittivity": "a mean over directions, with 4.93 along a and 4.55 along c of the calculated P4_2/nmc cell", "refractive index": "a mean over directions, with 2.22 along a and 2.13 along c of the calculated P4_2/nmc cell"}, "vCPU_hours": 1.3, "longest_run": "Our DFT code, HSEsol DFPT permittivity and Born charges with their ground state (6 atoms, 36 k-points, 144-point k-mesh for the field's response in a reduced basis, 48-point k-mesh for the exact exchange in that response): 2.6 min on 16 vCPUs (AMD EPYC)"}, {"method": "PBE0", "program": "our DFT code", "structure_from": "PBE0", "calculation": "the dielectric response", "qualified_as": {"refractive index": "of the electrons alone, at long wavelengths", "birefringence": "of the electrons alone, at long wavelengths; in size"}, "values": {"static permittivity": 52.2, "electronic permittivity": 4.71, "refractive index": 2.17, "birefringence": 0.108}, "details": {"static permittivity": "a mean over directions, with 69.3 along a and 18.1 along c of the calculated P4_2/nmc cell", "electronic permittivity": "a mean over directions, with 4.87 along a and 4.4 along c of the calculated P4_2/nmc cell", "refractive index": "a mean over directions, with 2.21 along a and 2.1 along c of the calculated P4_2/nmc cell"}, "vCPU_hours": 1.4, "longest_run": "Our DFT code, PBE0 DFPT permittivity and Born charges with their ground state (6 atoms, 245 k-points): 2.4 min on 16 vCPUs (AMD EPYC)"}, {"method": "r²SCAN with independent particles and HSE06's gap", "program": "our DFT code", "structure_from": "r²SCAN", "calculation": "an absorption spectrum", "qualified_as": {"electronic permittivity": "a mean over directions"}, "values": {"electronic permittivity": 4.66}, "vCPU_hours": 0.08, "longest_run": "Our DFT code, r²SCAN single point with independent-particle optics (6 atoms, 256 k-points, 27 empty bands): 31 s on 4 vCPUs (AMD EPYC)", "time_is_shared_with": ["r²SCAN with independent particles and HSE06's gap, at 589 nm", "r²SCAN with independent particles and HSE06's gap, at long wavelengths"]}, {"method": "r²SCAN with independent particles and HSE06's gap, at 589 nm", "program": "our DFT code", "structure_from": "r²SCAN", "calculation": "an absorption spectrum", "qualified_as": {"refractive index": "a mean over directions", "birefringence": "in size"}, "values": {"refractive index": 2.2, "birefringence": 0.111}, "vCPU_hours": 0.08, "longest_run": "Our DFT code, r²SCAN single point with independent-particle optics (6 atoms, 256 k-points, 27 empty bands): 31 s on 4 vCPUs (AMD EPYC)", "time_is_shared_with": ["r²SCAN with independent particles and HSE06's gap", "r²SCAN with independent particles and HSE06's gap, at long wavelengths"]}, {"method": "r²SCAN with independent particles and HSE06's gap, at long wavelengths", "program": "our DFT code", "structure_from": "r²SCAN", "calculation": "an absorption spectrum", "qualified_as": {"refractive index": "a mean over directions", "birefringence": "in size"}, "values": {"refractive index": 2.16, "birefringence": 0.102}, "vCPU_hours": 0.08, "longest_run": "Our DFT code, r²SCAN single point with independent-particle optics (6 atoms, 256 k-points, 27 empty bands): 31 s on 4 vCPUs (AMD EPYC)", "time_is_shared_with": ["r²SCAN with independent particles and HSE06's gap", "r²SCAN with independent particles and HSE06's gap, at 589 nm"]}, {"method": "r²SCAN0", "program": "our DFT code", "structure_from": "r²SCAN0", "calculation": "the dielectric response", "qualified_as": {"refractive index": "of the electrons alone, at long wavelengths", "birefringence": "of the electrons alone, at long wavelengths; in size"}, "values": {"static permittivity": 42.4, "electronic permittivity": 4.52, "refractive index": 2.13, "birefringence": 0.096}, "details": {"static permittivity": "a mean over directions, with 54.7 along a and 17.7 along c of the calculated P4_2/nmc cell", "electronic permittivity": "a mean over directions, with 4.65 along a and 4.25 along c of the calculated P4_2/nmc cell", "refractive index": "a mean over directions, with 2.16 along a and 2.06 along c of the calculated P4_2/nmc cell"}, "vCPU_hours": 1.9, "longest_run": "Our DFT code, r²SCAN0 DFPT permittivity and Born charges with their ground state (6 atoms, 245 k-points): 3.3 min on 16 vCPUs (Intel Xeon)"}, {"method": "r²SCANh", "program": "our DFT code", "structure_from": "r²SCANh", "calculation": "the dielectric response", "qualified_as": {"refractive index": "of the electrons alone, at long wavelengths", "birefringence": "of the electrons alone, at long wavelengths; in size"}, "values": {"static permittivity": 49.9, "electronic permittivity": 4.83, "refractive index": 2.2, "birefringence": 0.117}, "details": {"static permittivity": "a mean over directions, with 65.9 along a and 17.8 along c of the calculated P4_2/nmc cell", "electronic permittivity": "a mean over directions, with 5 along a and 4.49 along c of the calculated P4_2/nmc cell", "refractive index": "a mean over directions, with 2.23 along a and 2.12 along c of the calculated P4_2/nmc cell"}, "vCPU_hours": 1.1, "longest_run": "Our DFT code, r²SCANh DFPT Γ-point phonons with their ground state (6 atoms, 245 k-points): 2.5 min on 16 vCPUs (AMD EPYC)"}], "GW and the Bethe–Salpeter equation": [{"method": "r²SCAN with independent particles and G₀W₀'s gap", "program": "our DFT code", "structure_from": "r²SCAN", "calculation": "an absorption spectrum", "qualified_as": {"electronic permittivity": "a mean over directions"}, "values": {"electronic permittivity": 4.54}, "vCPU_hours": 0.6, "longest_run": "Our DFT code, G₀W₀@r²SCAN quasiparticle energies with their ground state (6 atoms, 8 k-points, 1,256 bands, 400 eV screening cutoff): 4.8 min on 4 vCPUs (AMD EPYC)", "time_is_shared_with": ["r²SCAN with independent particles and G₀W₀'s gap, at 589 nm", "r²SCAN with independent particles and G₀W₀'s gap, at long wavelengths"]}, {"method": "r²SCAN with independent particles and G₀W₀'s gap, at 589 nm", "program": "our DFT code", "structure_from": "r²SCAN", "calculation": "an absorption spectrum", "qualified_as": {"refractive index": "a mean over directions", "birefringence": "in size"}, "notes": ["A shift to G₀W₀'s gap, with no excitons to draw the absorption back down, tends to make the index and its dispersion too low, most where the gap is wide."], "values": {"refractive index": 2.17, "birefringence": 0.106}, "vCPU_hours": 0.6, "longest_run": "Our DFT code, G₀W₀@r²SCAN quasiparticle energies with their ground state (6 atoms, 8 k-points, 1,256 bands, 400 eV screening cutoff): 4.8 min on 4 vCPUs (AMD EPYC)", "time_is_shared_with": ["r²SCAN with independent particles and G₀W₀'s gap", "r²SCAN with independent particles and G₀W₀'s gap, at long wavelengths"]}, {"method": "r²SCAN with independent particles and G₀W₀'s gap, at long wavelengths", "program": "our DFT code", "structure_from": "r²SCAN", "calculation": "an absorption spectrum", "qualified_as": {"refractive index": "a mean over directions", "birefringence": "in size"}, "notes": ["A shift to G₀W₀'s gap, with no excitons to draw the absorption back down, tends to make the index and its dispersion too low, most where the gap is wide."], "values": {"refractive index": 2.13, "birefringence": 0.0985}, "vCPU_hours": 0.6, "longest_run": "Our DFT code, G₀W₀@r²SCAN quasiparticle energies with their ground state (6 atoms, 8 k-points, 1,256 bands, 400 eV screening cutoff): 4.8 min on 4 vCPUs (AMD EPYC)", "time_is_shared_with": ["r²SCAN with independent particles and G₀W₀'s gap", "r²SCAN with independent particles and G₀W₀'s gap, at 589 nm"]}]}}